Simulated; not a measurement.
{"series": "on bare rutile SnO₂(110): HfL₄ dissociates at its bond to L", "what_changes": "the ligand L", "about": "These values are gathered from the members' own records, and the series may have further members that aren't given here. A pair of members is compared in the methods that have both. The methods disagree on it if two put it in opposite orders, each by more than any stated margin, and it's otherwise too close to tell if one is within that margin. Signs are counted likewise. A percentage is null where the mean size is within the margin. Agreement between methods doesn't show that they're right.", "quantities": [{"quantity": "the adsorption energy, in eV", "methods_and_checks": ["Plane-wave PAW DFT on slabs in the DFT code, with no zero-point terms. A learned potential proposed the structures, r²SCAN+rVV10 converged them, and any other method is a single point on those. This sort of step missed our check against measurements. Against 2 measured activation energies of water's and methanol's sticking on Si(001), with zero-point terms added, r²SCAN+rVV10 was off by 0.45 eV on average (123% of their mean size), and too low in each. On the same structures the error was 0.27 eV (74%) in HSE06-D3(BJ), 0.33 eV (92%) in rev-vdW-DF2, 0.15 eV (40%) in RPBE. An apparent activation energy of sticking is only a rough measure of the saddle's energy from the gas. No precursor was checked. RPBE has no dispersion term, so can put a state that dispersion binds, as it does a large adsorbed molecule, far too high. The methods' agreement is therefore also counted without it."], "members": [{"member": "Cl", "note": "Its own record lists a doubt.", "r²SCAN+rVV10": -3.27, "HSE06-D3(BJ)": -3.45, "rev-vdW-DF2": -2.66, "RPBE": -0.97}, {"member": "NMe₂", "note": "Its own record lists a doubt. Its path starts with one bond already parted, for which no saddle was located. In its adsorbed state the surface is already a radical, so the gas has begun to react. The program warned of one of its states in HSE06-D3(BJ).", "r²SCAN+rVV10": -4.63, "HSE06-D3(BJ)": -4.34, "rev-vdW-DF2": -4.11, "RPBE": -0.7}], "agreement": {"margin": 0.03, "all methods but RPBE": {"on_each_member's_sign": {"agree": 2, "disagree": 0}, "on_each_pair's_order": {"agree": 1, "disagree": 0}}, "all methods": {"on_each_member's_sign": {"agree": 2, "disagree": 0}, "on_each_pair's_order": {"agree": 0, "disagree": 1}}, "HSE06-D3(BJ) against r²SCAN+rVV10": {"on_each_member's_sign": {"agree": 2, "disagree": 0}, "on_each_pair's_order": {"agree": 1, "disagree": 0}, "mean_difference": 0.055, "mean_absolute_difference_as_percent_of_the_mean_size": 5.9, "mean_absolute_difference_in_changes_between_members_as_percent_of_their_mean_size": 34.6}, "rev-vdW-DF2 against r²SCAN+rVV10": {"on_each_member's_sign": {"agree": 2, "disagree": 0}, "on_each_pair's_order": {"agree": 1, "disagree": 0}, "mean_difference": 0.565, "mean_absolute_difference_as_percent_of_the_mean_size": 14.3, "mean_absolute_difference_in_changes_between_members_as_percent_of_their_mean_size": 6.6}, "RPBE against r²SCAN+rVV10": {"on_each_member's_sign": {"agree": 2, "disagree": 0}, "on_each_pair's_order": {"agree": 0, "disagree": 1}, "mean_difference": 3.11, "mean_absolute_difference_as_percent_of_the_mean_size": 78.9, "mean_absolute_difference_in_changes_between_members_as_percent_of_their_mean_size": 119.9}}}, {"quantity": "the reaction energy, in eV", "methods_and_checks": ["Plane-wave PAW DFT on slabs in the DFT code, with no zero-point terms. A learned potential proposed the structures, r²SCAN+rVV10 converged them, and any other method is a single point on those. This sort of step missed our check against measurements. Against 2 measured activation energies of water's and methanol's sticking on Si(001), with zero-point terms added, r²SCAN+rVV10 was off by 0.45 eV on average (123% of their mean size), and too low in each. On the same structures the error was 0.27 eV (74%) in HSE06-D3(BJ), 0.33 eV (92%) in rev-vdW-DF2, 0.15 eV (40%) in RPBE. An apparent activation energy of sticking is only a rough measure of the saddle's energy from the gas. No precursor was checked. RPBE has no dispersion term, so can put a state that dispersion binds, as it does a large adsorbed molecule, far too high. The methods' agreement is therefore also counted without it."], "members": [{"member": "Cl", "note": "Its own record lists a doubt.", "r²SCAN+rVV10": -4.23, "HSE06-D3(BJ)": -4.44, "rev-vdW-DF2": -3.48, "RPBE": -1.63}, {"member": "NMe₂", "note": "Its own record lists a doubt.", "r²SCAN+rVV10": -5.6, "HSE06-D3(BJ)": -5.66, "rev-vdW-DF2": -4.64, "RPBE": -1.15}], "agreement": {"margin": 0.03, "all methods but RPBE": {"on_each_member's_sign": {"agree": 2, "disagree": 0}, "on_each_pair's_order": {"agree": 1, "disagree": 0}}, "all methods": {"on_each_member's_sign": {"agree": 2, "disagree": 0}, "on_each_pair's_order": {"agree": 0, "disagree": 1}}, "HSE06-D3(BJ) against r²SCAN+rVV10": {"on_each_member's_sign": {"agree": 2, "disagree": 0}, "on_each_pair's_order": {"agree": 1, "disagree": 0}, "mean_difference": -0.135, "mean_absolute_difference_as_percent_of_the_mean_size": 2.7, "mean_absolute_difference_in_changes_between_members_as_percent_of_their_mean_size": 10.9}, "rev-vdW-DF2 against r²SCAN+rVV10": {"on_each_member's_sign": {"agree": 2, "disagree": 0}, "on_each_pair's_order": {"agree": 1, "disagree": 0}, "mean_difference": 0.855, "mean_absolute_difference_as_percent_of_the_mean_size": 17.4, "mean_absolute_difference_in_changes_between_members_as_percent_of_their_mean_size": 15.3}, "RPBE against r²SCAN+rVV10": {"on_each_member's_sign": {"agree": 2, "disagree": 0}, "on_each_pair's_order": {"agree": 0, "disagree": 1}, "mean_difference": 3.52, "mean_absolute_difference_as_percent_of_the_mean_size": 71.7, "mean_absolute_difference_in_changes_between_members_as_percent_of_their_mean_size": 135.0}}}]}